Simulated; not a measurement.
{"formula": "CoCr2O4", "space_group": "Fd-3m", "property": "the electronic and static permittivities, Born charges and optical vibrations at Γ", "method": {"name": "the dielectric response, starting from the crystal as relaxed in HSE06", "program": "our DFT code", "run_in": "HSE06", "as_run": ["Our DFT code calculated the response to a field and the vibrations at Γ by perturbation theory in HSE06, for the relaxed crystal, in its magnetic order. The force constants come from a coarser k-mesh than usual, on which soft polar vibrations come out too soft."], "by_quantity": ["birefringence: HSE06, of the electrons alone, at long wavelengths; in size", "refractive index: HSE06, of the electrons alone, at long wavelengths"], "in_general": "Perturbation theory gives the electronic permittivity and, except in most magnets, the Born charges. Where it can't take the ground state's functional, another stands in. Harmonic vibrations give the ions' part. Against measurements, r²SCAN's electronic permittivity was typically 5% off (HSE06's 2%), at worst 31% high or 66% low, and the top frequency 3%. Across 120 crystals, r²SCAN's static permittivity was typically 4% off below 20, and 21% above. Our DFT code gives the electrons' response and force constants. A repeat uses VASP. Our own scripts take slopes where runs give only forces or Berry phases, impose symmetry and sum rules, find the modes, and apply Gonze and Lee's formulas."}, "notes": ["Our DFT code calculated the response to a field and the vibrations at Γ by perturbation theory in HSE06, for the relaxed crystal, in its magnetic order. The force constants come from a coarser k-mesh than usual, on which soft polar vibrations come out too soft."], "structure": {"origin_choice": 2, "cell": {"a": 8.329}, "sites": [["Co", "8a", 0.125, 0.125, 0.125], ["Cr", "16d", 0.5, 0.5, 0.5], ["O", "32e", 0.2622, 0.2622, 0.2622]], "relaxed_in": "HSE06", "starting_structure": "a measured one from the Crystallography Open Database"}, "values": {"electronic_permittivity": 4.69, "static_permittivity": 9.8, "refractive_index": 2.167, "birefringence": 0, "lowest_optical_vibration_at_Γ_in_cm⁻¹": 200, "highest_vibration_at_Γ_without_the_longitudinal_shift_in_cm⁻¹": 700, "highest_vibration_at_Γ_with_the_longitudinal_shift_in_cm⁻¹": 717}, "notes_on_the_results": {"notes": ["Electronic permittivity ε∞, with the ions held: 4.69. Well below the gap and above the vibrations, the mean gives a refractive index of 2.167.", "Born charges in e, as means over directions: Co +2.33, Cr +3.16 (principal values +2.66, +2.66 and +4.16), O −2.16.", "Static permittivity, with the ions free and the cell held: 9.81. Of the 5.11 that the ions add to the mean, 3.37 comes from the vibration at 478 cm⁻¹ (kinetic energy 68% O and 32% Cr), 0.78 from that at 597 cm⁻¹ (79% O and 20% Cr) and 0.57 from that at 214 cm⁻¹ (61% Co, 27% Cr and 12% O). The polar vibrations' mean frequency, weighted by what each adds and taken over inverse squares, is 400 cm⁻¹.", "Optical vibrations at Γ, without the longitudinal shift, in cm⁻¹: 200 (×3), 210 (×3), 214* (×3), 330 (×2), 399* (×3), 433 (×3), 453 (×3), 460 (×2), 478* (×3), 496 (×2), 507, 515 (×3), 597* (×3), 612 (×3), 658, 700. Those marked * are infrared-active. The lowest one's kinetic energy is 94% Co, and the highest one's 100% O. With the field that a long polar wave brings, the highest frequency in any direction is 717 cm⁻¹, and that vibration's kinetic energy is 72% O and 25% Cr."]}, "run_times": {"this_calculation": ["Our DFT code, HSE06 DFPT Γ-point phonons with their ground state (14 atoms, 3×3×3 k-mesh, spin-polarised): 7.5 min on 16 vCPUs (Intel Xeon).", "Our DFT code, HSE06 single point (14 atoms, 3×3×3 k-mesh, spin-polarised): 16 s on 16 vCPUs (AMD EPYC).", "Our DFT code, HSE06 DFPT permittivity and Born charges with their ground state (14 atoms, 3×3×3 k-mesh, spin-polarised): 56 s on 16 vCPUs (AMD EPYC).", "Together these used 2.3 vCPU-hours."]}}